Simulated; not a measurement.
{"material": "amorphous SiO₂/largely crystalline HfO₂ with an oxide layer of 75% Ba and 25% Ge", "family": "dipole layers between amorphous silica and largely crystalline hafnia", "design": {"dopant": "Ba", "codopant": "Ge", "share": 25}, "added_cations_1e14_per_cm2": {"Ba": 5.44, "Ge": 1.81}, "method": "Learned potentials made this structure. NEP89 quenched the two films, and PET-MAD relaxed them, and then, with every mass set to 25 u, melted the middle of the stack at 5000 K, held it at 3200 K for 4.5 ps, cooled it to 1400 K in 9 ps and then to 100 K, and relaxed it. r²SCAN at 500 eV (PAW, Γ point, dipole correction) then relaxed it for up to 12 steps, towards 0.12 eV/Å. Atoms tagged 0 stayed where the potentials put them, and those tagged 2 moved as one body. The undoped stacks' and crystalline oxides' values were calculated beforehand in the DFT code, with the same PAW files. A threshold shift is the vacuum step of a blank, which is the same stack with a layer of HfO₂, less this stack's.", "check_against_measurements": "This method missed its check: for six elements, differences between mean shifts were 0.32 V off, where 0.25 was allowed and predicting no change gives 0.44. That supports a large change's direction, and not its size. The other quantities are unchecked. No measured shift was compared for Ba. No measured shift was compared for Ge.", "limits": "There is no silicon channel, gate metal or fixed charge, and the layer was put at the interface by hand. The potentials have no explicit long-range electrostatics. PET-MAD's energies favour large dipoles more than r²SCAN's do, so it probably exaggerates differences between layers. The slab's free faces can set its gap. The melt's height is fixed by an assumed volume for each oxide, which the added thickness mostly repeats.", "note": "This is one small glass. Its step scatters from glass to glass by 0.6 to 1.2 V, depending on the layer, so only the mean of many is a prediction. A state's shares are as the DFT code divides it among the atoms, and another division would give other shares.", "zero_of_the_shifts": "The blank only adds HfO₂ to HfO₂, which should shift nothing, yet its vacuum step lies 0.26 ± 0.05 V from that of the stack with no layer, for an unknown cause. So the zero of these shifts is unsure by about that much, and those from the blank were mostly more negative than the measured ones.", "threshold_shift_of_all_cells_V": {"mean": -1.152, "standard_error": 0.093, "cells": 126, "mean_from_the_stack_with_no_layer": -0.889}, "r2SCAN": {"vacuum_step_hafnia_less_silica_eV": 0.514, "slab_gap_eV": 3.478, "highest_filled_state_shares": {"Si": 0.0, "O": 0.95, "Hf": 0.04, "Ba": 0.0, "Ge": 0.0}, "lowest_empty_state_shares": {"Si": 0.11, "O": 0.68, "Hf": 0.02, "Ba": 0.08, "Ge": 0.11}, "threshold_shift_V": -2.819, "largest_force_left_eV_per_angstrom": 1.836, "dopants": {"Ba": {"effective_coordination_number": 5.47, "oxygen_bond_angstrom": 2.68, "share_of_its_oxygens_on_Si": 0.52, "share_of_its_oxygens_on_Hf": 0.48}, "Ge": {"effective_coordination_number": 3.95, "oxygen_bond_angstrom": 1.769, "share_of_its_oxygens_on_Si": 0.62, "share_of_its_oxygens_on_Hf": 0.25}}, "Si_O_Si_bridges": 43, "oxygens_on_one_Si": 11, "O_O_bonds": 0}, "structure_from_the_learned_potentials": {"cell_angstrom": [10.5, 10.5, 30.0], "elements": "Si O Si Si Si O O Si O O Si O O O O O Si O Si O O O O Si O Si Si O O O O Si O O O Si Si Si O O O Si Si Si Si O Si O O O O O O Si O O Si O O O O O O O O O Si O O Si O O Hf Hf O O O O Hf O Hf O O O O O O O Hf O O O O Hf Hf O O O Hf Hf O O Hf Hf O O O Hf O O O O O O O Hf Hf O Hf O O O O O O O O Hf O Hf O Hf Hf O O Hf O Hf O Hf O Hf Hf O O O Ba O Ba O Ba Ge Ge Ba O O Ba O O Ba O O", "tags": "000101000001100001110101011000110100001110110110101011000011010011101011212221211122111211212222122122212211221122212211112211121211211221221111111111111111111111", "positions_angstrom": [[4.517, 4.554, 6.459], [3.075, 4.313, 7.152], [4.161, 9.939, 6.476], [8.318, 7.409, 12.453], [8.043, 7.101, 6.542], [4.451, 0.777, 10.444], [4.951, 3.144, 5.802], [3.866, 0.668, 8.957], [1.1, 3.578, 8.819], [8.564, 9.489, 8.908], [5.426, 1.963, 6.819], [10.498, 10.207, 10.703], [0.211, 5.391, 15.727], [9.339, 2.092, 8.547], [1.422, 2.11, 6.712], [8.844, 5.83, 5.945], [1.598, 0.598, 7.292], [6.972, 7.984, 13.179], [3.982, 0.548, 12.012], [9.416, 7.396, 13.658], [9.036, 8.365, 6.604], [5.116, 4.515, 11.893], [6.899, 2.22, 7.385], [9.766, 4.938, 11.85], [2.257, 0.732, 8.771], [7.354, 2.992, 15.204], [8.893, 9.817, 10.492], [7.51, 6.721, 8.039], [4.508, 1.939, 8.173], [8.569, 0.456, 6.65], [1.724, 8.241, 11.081], [0.425, 7.963, 13.994], [5.689, 4.797, 7.566], [2.996, 5.902, 11.108], [2.621, 10.382, 6.257], [6.006, 6.187, 8.338], [9.541, 4.578, 6.661], [8.461, 1.982, 7.166], [3.883, 4.241, 14.561], [5.54, 6.061, 9.901], [8.711, 8.354, 11.23], [9.264, 9.726, 7.44], [4.622, 5.938, 11.26], [1.728, 6.736, 11.689], [1.624, 3.633, 7.266], [2.416, 0.164, 11.898], [1.161, 9.658, 11.679], [5.227, 0.574, 6.004], [7.941, 0.442, 11.041], [0.638, 4.596, 6.401], [8.537, 4.127, 15.189], [5.017, 7.252, 7.617], [0.508, 9.382, 13.155], [5.384, 8.41, 13.144], [9.304, 4.631, 8.294], [4.519, 5.859, 5.468], [5.155, 7.275, 5.991], [0.322, 10.137, 7.485], [1.581, 6.971, 13.324], [4.972, 9.869, 12.533], [6.736, 7.377, 5.607], [4.791, 7.233, 12.204], [4.384, 8.617, 5.569], [4.37, 9.854, 8.115], [0.415, 5.901, 11.235], [9.552, 3.711, 10.725], [10.188, 4.121, 14.898], [8.979, 3.137, 6.144], [6.559, 3.141, 13.734], [10.008, 3.449, 9.179], [4.3, 1.969, 12.712], [10.219, 4.275, 13.231], [3.716, 2.91, 23.012], [1.945, 6.443, 20.326], [8.959, 1.499, 22.527], [3.718, 1.538, 24.486], [1.969, 4.028, 22.71], [3.752, 0.146, 20.503], [0.217, 2.914, 23.007], [9.04, 7.861, 18.839], [7.298, 9.179, 19.124], [3.702, 5.379, 20.785], [5.464, 1.5, 22.526], [3.714, 6.798, 24.457], [3.721, 2.643, 20.934], [0.289, 0.084, 20.845], [7.272, 7.868, 20.828], [1.971, 9.285, 22.698], [5.485, 6.558, 20.393], [2.397, 5.237, 18.556], [7.216, 4.359, 24.531], [0.222, 7.861, 20.904], [3.713, 4.356, 24.532], [0.22, 8.168, 22.978], [5.464, 5.506, 24.096], [8.965, 4.025, 22.715], [9.238, 10.394, 18.895], [3.722, 9.594, 24.516], [8.969, 0.244, 24.104], [8.934, 6.419, 20.318], [5.464, 4.026, 22.72], [0.218, 4.358, 24.525], [7.219, 8.165, 22.982], [3.762, 3.958, 19.359], [0.216, 6.798, 24.45], [5.462, 6.753, 22.504], [2.367, 2.538, 18.731], [7.051, 3.921, 19.147], [5.474, 9.283, 22.701], [1.969, 6.758, 22.5], [3.707, 8.848, 17.051], [0.493, 8.22, 15.549], [7.214, 1.54, 24.488], [0.221, 9.596, 24.516], [0.218, 1.539, 24.477], [8.986, 1.297, 20.373], [3.72, 8.166, 22.98], [7.214, 6.798, 24.459], [6.717, 1.061, 17.165], [3.726, 7.916, 20.778], [7.209, 2.681, 20.86], [1.873, 10.385, 18.803], [8.96, 6.754, 22.501], [7.223, 9.595, 24.522], [7.18, 5.331, 20.669], [5.562, 7.972, 18.934], [8.486, 5.214, 18.512], [1.968, 5.506, 24.089], [7.249, 0.103, 20.6], [7.214, 2.912, 23.013], [8.159, 2.215, 18.536], [5.487, 1.242, 20.416], [8.966, 5.506, 24.091], [1.932, 7.874, 18.881], [5.392, 5.14, 18.822], [5.471, 0.244, 24.105], [1.972, 1.502, 22.525], [0.286, 9.2, 19.415], [8.969, 9.283, 22.699], [1.972, 0.244, 24.102], [5.369, 2.579, 18.865], [1.958, 1.32, 20.348], [3.712, 9.151, 19.087], [5.602, 0.016, 18.696], [7.525, 9.725, 17.112], [0.42, 2.782, 15.408], [10.303, 0.317, 15.737], [8.369, 5.822, 11.956], [2.582, 6.59, 16.318], [6.381, 3.161, 16.476], [8.541, 6.853, 16.441], [4.054, 9.78, 15.636], [4.865, 3.549, 13.388], [6.836, 2.47, 10.724], [4.764, 8.417, 14.634], [7.968, 1.506, 15.453], [3.165, 2.347, 16.157], [2.65, 0.091, 15.049], [5.166, 0.615, 15.934], [0.141, 3.838, 18.23], [0.155, 2.558, 20.668], [0.195, 5.438, 20.267]]}, "structure_after_r2SCAN": {"cell_angstrom": [10.5, 10.5, 30.0], "elements": "Si O Si Si Si O O Si O O Si O O O O O Si O Si O O O O Si O Si Si O O O O Si O O O Si Si Si O O O Si Si Si Si O Si O O O O O O Si O O Si O O O O O O O O O Si O O Si O O Hf Hf O O O O Hf O Hf O O O O O O O Hf O O O O Hf Hf O O O Hf Hf O O Hf Hf O O O Hf O O O O O O O Hf Hf O Hf O O O O O O O O Hf O Hf O Hf Hf O O Hf O Hf O Hf O Hf Hf O O O Ba O Ba O Ba Ge Ge Ba O O Ba O O Ba O O", "tags": "000101000001100001110101011000110100001110110110101011000011010011101011212221211122111211212222122122212211221122212211112211121211211221221111111111111111111111", "positions_angstrom": [[4.517, 4.554, 6.459], [3.075, 4.313, 7.152], [4.161, 9.939, 6.476], [8.599, 7.234, 12.166], [8.043, 7.101, 6.542], [4.452, 0.721, 10.449], [4.951, 3.144, 5.802], [3.866, 0.668, 8.957], [1.1, 3.578, 8.819], [8.564, 9.489, 8.908], [5.426, 1.963, 6.819], [10.592, 10.204, 10.529], [0.426, 5.06, 15.537], [9.339, 2.092, 8.547], [1.422, 2.11, 6.712], [8.844, 5.83, 5.945], [1.598, 0.598, 7.292], [7.203, 7.878, 12.531], [4.002, 0.267, 12.06], [9.557, 7.288, 13.49], [9.036, 8.365, 6.604], [5.008, 4.236, 11.704], [6.899, 2.22, 7.385], [9.958, 4.779, 11.758], [2.257, 0.732, 8.771], [7.424, 2.973, 15.011], [9.05, 9.64, 10.463], [7.51, 6.721, 8.039], [4.508, 1.939, 8.173], [8.569, 0.456, 6.65], [1.764, 8.171, 10.883], [0.555, 7.921, 13.809], [5.689, 4.797, 7.566], [3.086, 5.877, 10.904], [2.621, 10.382, 6.257], [6.006, 6.187, 8.338], [9.541, 4.578, 6.661], [8.461, 1.982, 7.166], [3.732, 3.971, 14.411], [5.624, 6.045, 9.909], [9.206, 8.075, 10.953], [9.264, 9.726, 7.44], [4.675, 5.76, 11.212], [1.811, 6.673, 11.494], [1.624, 3.633, 7.266], [2.426, 0.123, 11.661], [1.222, 9.59, 11.5], [5.227, 0.574, 6.004], [8.059, 0.038, 11.28], [0.638, 4.596, 6.401], [8.706, 3.96, 14.827], [5.017, 7.252, 7.617], [0.548, 9.321, 12.963], [5.672, 8.195, 12.877], [9.304, 4.631, 8.294], [4.519, 5.859, 5.468], [5.155, 7.275, 5.991], [0.322, 10.137, 7.485], [1.688, 6.912, 13.125], [5.093, 9.505, 12.118], [6.736, 7.377, 5.607], [4.897, 6.833, 12.406], [4.384, 8.617, 5.569], [4.37, 9.854, 8.115], [0.544, 5.748, 11.056], [9.616, 3.542, 10.721], [10.355, 3.842, 14.681], [8.979, 3.137, 6.144], [6.549, 3.238, 13.632], [10.008, 3.449, 9.179], [4.5, 1.676, 12.751], [10.562, 4.086, 13.058], [3.912, 2.584, 22.575], [2.14, 6.124, 19.904], [9.155, 1.173, 22.09], [3.914, 1.211, 24.05], [2.165, 3.702, 22.273], [3.896, -0.199, 20.137], [0.413, 2.587, 22.571], [9.195, 7.624, 18.404], [7.4, 8.85, 18.679], [3.884, 5.043, 20.364], [5.661, 1.173, 22.089], [3.91, 6.471, 24.021], [3.929, 2.312, 20.477], [0.488, -0.251, 20.425], [7.43, 7.573, 20.384], [2.167, 8.958, 22.261], [5.663, 6.232, 19.962], [2.572, 4.925, 18.162], [7.413, 4.032, 24.094], [0.402, 7.538, 20.456], [3.909, 4.029, 24.096], [0.416, 7.842, 22.542], [5.661, 5.18, 23.659], [9.161, 3.699, 22.279], [9.584, 10.172, 18.371], [3.918, 9.268, 24.08], [9.166, -0.083, 23.667], [9.124, 6.139, 19.908], [5.66, 3.699, 22.284], [0.415, 4.032, 24.088], [7.415, 7.838, 22.546], [3.953, 3.632, 18.902], [0.412, 6.471, 24.013], [5.658, 6.426, 22.067], [2.592, 2.183, 18.259], [7.273, 3.645, 18.716], [5.67, 8.956, 22.264], [2.165, 6.431, 22.063], [3.787, 8.721, 16.543], [0.641, 8.109, 15.372], [7.41, 1.214, 24.051], [0.417, 9.269, 24.08], [0.415, 1.213, 24.041], [9.199, 0.99, 19.931], [3.917, 7.839, 22.543], [7.41, 6.472, 24.022], [6.693, 0.987, 16.937], [3.932, 7.597, 20.306], [7.412, 2.358, 20.42], [2.082, 10.073, 18.376], [9.157, 6.428, 22.064], [7.419, 9.268, 24.085], [7.378, 5.04, 20.252], [5.764, 7.604, 18.42], [8.717, 4.944, 18.122], [2.164, 5.18, 23.652], [7.46, -0.201, 20.089], [7.41, 2.585, 22.576], [8.41, 1.937, 18.104], [5.641, 0.901, 20.045], [9.162, 5.179, 23.654], [2.115, 7.551, 18.425], [5.574, 4.799, 18.437], [5.668, -0.083, 23.668], [2.168, 1.175, 22.088], [0.49, 8.887, 18.984], [9.165, 8.956, 22.262], [2.168, -0.083, 23.666], [5.61, 2.187, 18.446], [2.152, 0.995, 19.924], [3.878, 8.882, 18.651], [5.667, -0.346, 18.345], [7.602, 9.678, 16.76], [0.366, 2.403, 15.156], [9.807, 0.036, 15.836], [8.563, 5.623, 11.859], [2.746, 6.319, 15.994], [6.707, 3.26, 16.422], [8.684, 6.49, 16.108], [4.505, 9.558, 15.165], [4.815, 3.373, 13.268], [6.929, 2.07, 11.056], [5.642, 8.35, 14.494], [7.789, 1.406, 15.101], [2.841, 1.791, 15.542], [3.448, -0.384, 13.845], [5.159, 0.613, 15.753], [0.356, 3.534, 17.925], [0.367, 2.236, 20.234], [0.381, 5.134, 19.869]]}, "run_times": ["melt and quench of 2 cells with the learned potential PET-MAD, 64 runs (162 atoms): 2,371 to 5,927 s each on 4 vCPUs (AMD EPYC, Intel Xeon).", "r²SCAN relaxation, 126 runs (162 atoms): 121 to 983 s each on 16 vCPUs (AMD EPYC, Intel Xeon).", "HSE06 single point, 4 runs (162 atoms): 377 to 1,024 s each on 16 vCPUs (AMD EPYC, Intel Xeon).", "r²SCAN relaxation (162 atoms): 635 s on 16 vCPUs (AMD EPYC)."]}